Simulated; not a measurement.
{"formula": "CsPaP2", "space_group": "R-3m", "property": "spin–orbit splittings at the band edges", "method": {"name": "r²SCAN with spin–orbit coupling", "program": "dft", "known_error": "In our tests on 11 semiconductors with no atom heavier than tellurium, r²SCAN's split-off energies were typically 5% under the measured ones (in Carrier and Wei, arXiv:cond-mat/0403409), while its gaps are usually too narrow, and its spin splittings have had only one test against measurement (Sakano et al., arXiv:1205.3005)."}, "notes": ["The bands, and so the gap, were made self-consistent with spin–orbit coupling, with no atom moved.", "The crystal has an inversion, which with time reversal keeps every level twofold, so no band's spins are split.", "Coordinates of k are in the reciprocal axes of the conventional cell.", "The remaining notes are on the crystal's structure and ground state.", "Few compounds of Pa have been made, so a missing competing phase is likelier than usual.", "The gap in r²SCAN+rVV10 is typically 20 to 30% too narrow, by our tests.", "With spin–orbit coupling a gap in r²SCAN+rVV10 is usually too narrow, so it needn't be nearer the real one than the gap without."], "structure": {"cell": {"a": 4.17, "c": 24.366}, "sites": [["Cs", "3a", 0, 0, 0], ["Pa", "3b", 0, 0, 0.5], ["P", "6c", 0, 0, 0.2226]], "relaxed_in": "r²SCAN+rVV10", "starting_structure": "a calculated one from the Alexandria database"}, "values": {"r²SCAN_gap_without_the_coupling_eV": 1.46, "r²SCAN_gap_with_the_coupling_eV": 1.35, "valence_top_at": "near k = (0.27, 0.27, 0)", "conduction_bottom_at": "near k = (0.17, 0.01, 1.31)", "valence_spin_splitting_meV": 0, "valence_spin_splitting_coefficient_α_eV_Å": 0, "conduction_spin_splitting_meV": 0, "conduction_spin_splitting_coefficient_α_eV_Å": 0}, "ground_state": {"method": "r²SCAN+rVV10", "program": "dft", "energy_above_hull_meV_per_atom": 0, "magnetic_order": "none"}, "notes_on_the_results": {"notes": ["Without the coupling, neither edge is a threefold level that lies clear of the other bands, so no split-off energy is given."]}, "run_times": {"this_property": ["r²SCAN single point, 2 runs (4 atoms): 8 s (392 k-points) and 10 s (100 k-points) on 4 vCPUs (Intel Xeon).", "r²SCAN single point with band energies, 4 runs (4 atoms, 100 k-points): from 7 s (bands at 52 k-points) to 8 s (bands at 25 k-points) on 4 vCPUs (Intel Xeon), summing to 29 s.", "r²SCAN+SOC single point with band energies (4 atoms, 100 k-points, with a search for the band edges over many further k-points): 9 s on 16 vCPUs (Intel Xeon).", "Together these used 5.5 vCPU-minutes."]}}